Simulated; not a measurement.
{"formula": "ZrTiAl", "space_group": "Cmcm", "property": "magnetic ground state among collinear orders", "method": {"name": "r²SCAN", "program": "dft", "known_error": "On metals with no moment on V to Ni or in an f shell in our tests, it told rightly whether a magnet has a net moment or is an antiferromagnet in 4 of 7, gave moments to 7 of 18 that have no magnetic order, and made weak magnets' moments several times too large. Its competing phases and elements may have used any of our builds. Put on one zero, their energies agreed within 0.13 meV per atom in nine of ten, but about one magnetic run in fifty ended in another state."}, "notes": ["The moments are spins alone, and a site's is that within a sphere whose radius is about 0.4 of its atom's shortest bond."], "caution": "Some of these results are doubtful; see the notes after them.", "values": {"magnetic_order": "antiferromagnetic", "kind_of_order_is_decided_in_this_method": true, "net_moment_μB_per_formula_unit": 0.0, "site_moments_μB": {"Zr": [0.09, -0.09], "Ti": [0.44, -0.44]}, "list_of_orders": [{"order": "the ground state's order (spins opposed in half of the Ti–Ti pairs at 2.89 Å, all at 3.84 Å and 2/3 at 7.04 Å)", "energy_meV_per_magnetic_atom": -5.5}, {"order": "spins opposed in none of the Ti–Ti pairs at 2.89 Å, none at 3.84 Å and all at 7.04 Å", "energy_meV_per_magnetic_atom": -1.5}, {"order": "spins opposed in half of the Ti–Ti pairs at 2.89 Å, none at 3.84 Å and 1/6 at 7.04 Å (0.3 μB on Ti)", "energy_meV_per_magnetic_atom": -1.0}, {"order": "parallel spins (0.3 μB on Ti)", "energy_meV_per_magnetic_atom": 0}]}, "structure": {"cell": {"a": 3.822, "b": 13.583, "c": 4.323}, "sites": [["Zr", "4c", 0, 0.0819, 0.25], ["Ti", "4c", 0, 0.7518, 0.25], ["Al", "4c", 0, 0.4018, 0.25]], "relaxed_in": "r²SCAN", "starting_structure": "a calculated one from the Alexandria database"}, "ground_state": {"method": "r²SCAN", "program": "dft", "energy_above_hull_meV_per_atom": 57}, "notes_on_the_results": {"notes": ["By their coarse meshes of k-points, the list's energies can be several meV off.", "Another structure of this formula, one from Alexandria in space group P6_3/mmc, lies 22 meV per atom below the crystal.", "Spins are opposed in half of the Ti–Ti pairs at 2.89 Å and in all at 3.82 Å. The spins form (110) layers 1.9 Å apart, two up and two down. DFT often gives a metal weak moments that the real one lacks, so this one's may not be real.", "This is the lowest state found from ten collinear starts. The list's distances and energies, per Ti, are from rougher runs with fewer k-points, on the structure relaxed from parallel spins. With the two compared states relaxed and with the full k-points, this state lies 6.5 meV per Ti below parallel spins. The list leaves out further states, from +0.1 up.", "In its magnetic order, a distortion shifts atoms by up to 0.01 Å, which is averaged out in the structure that is given."]}}